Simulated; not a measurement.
{"formula": "RbScPuBr6", "space_group": "P-31c", "property": "band gap", "method": {"name": "HSE06, without phonons or spin–orbit coupling", "program": "dft", "known_error": "We have no test on such magnets, and in our tests on four magnetic dioxides of actinides HSE06 missed the measured gap by 0.3 eV on average."}, "notes": ["The least direct gap is taken within one spin.", "HSE06's band edges were sought on its k-mesh, at points where the ground state's bands lie at or near their edges, and where its own levels pointed to a narrower gap. So a place that symmetry doesn't fix is usually taken from those bands, and is only rough.", "Spin–orbit coupling, which is left out, splits a partly filled f shell, and may change this gap markedly.", "Coordinates of k are in the reciprocal axes of the conventional cell.", "The remaining notes are on the crystal's structure and ground state.", "A partly filled 5f shell has several states in r²SCAN, and a calculation can end in one that is up to 0.1 eV per atom above the lowest, with another gap and another ranking of the magnetic orders.", "r²SCAN puts the filled 5f levels of plutonium too high and the empty ones too low, so the real gap may be much wider than r²SCAN's, as it was by 1.5 to 2 eV in our tests of three dioxides.", "r²SCAN+rVV10 can choose the wrong magnetic order, or give one to a crystal that really has none."], "caution": "The crystal's structure or ground state is in some doubt; see the notes after the results.", "structure": {"cell": {"a": 7.275, "c": 14.495}, "sites": [["Rb", "2b", 0, 0, 0], ["Sc", "2c", "1/3", "2/3", 0.25], ["Pu", "2d", "2/3", "1/3", 0.25], ["Br", "12i", 0.0259, 0.3806, 0.1389]], "relaxed_in": "r²SCAN+rVV10", "starting_structure": "a calculated one from the Alexandria database"}, "values": {"band_gap_eV": 0.8, "gap_type": "indirect", "valence_top_at": "Γ", "conduction_bottom_at": "near k = (0.55, −0.27, 0.47)", "least_direct_gap_eV": 0.84, "least_direct_gap_at": "Γ", "band_gap_with_spin_orbit_eV": null}, "ground_state": {"method": "r²SCAN+rVV10", "program": "dft", "energy_above_hull_meV_per_atom": 33, "band_gap_eV": 0.38, "band_gap_with_spin_orbit_eV": 0.33, "magnetic_order": "ferromagnetic", "kind_of_order_is_decided_in_this_method": false}, "notes_on_the_results": {"notes": ["Both edges belong to the majority spin.", "HSE06 with spin–orbit coupling isn't set up here for magnets. The change that the coupling makes in r²SCAN+rVV10 would leave a gap of 0.76 eV, but what it does to this partly filled shell there needn't hold in HSE06.", "The remaining notes are on the crystal's structure and ground state.", "The ground state's moments on plutonium are the spins alone, without the orbital moments that spin–orbit coupling brings. The real moments on plutonium, and their order, may be quite different, or they may vanish.", "The magnetic order is undecided, since the lowest states are too close to rank with confidence.", "A distortion to a lower symmetry strains the crystal by up to 2.1% and shifts atoms by up to 0.08 Å, which is averaged out in the structure that is given."]}, "run_times": {"this_property": ["HSE06 single point with band energies, 2 runs (18 atoms, 12 k-points, bands at 9 k-points, spin-polarised): 16 to 20 min each on 32 vCPUs (Intel Xeon).", "PBEsol+U single point, 2 runs (18 atoms, 4 k-points, spin-polarised): 28 to 41 s each on 4 vCPUs (Intel Xeon).", "PBEsol+U search for the lowest filling of the orbitals (18 atoms, 4 k-points, spin-polarised, light settings): 45 s on 4 vCPUs (Intel Xeon).", "Together these used 20 vCPU-hours."]}}